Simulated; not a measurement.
{"formula": "Ba3ZnB5O10(PO4)", "space_group": "Pmn2_1", "property": "Pockels effect", "method": {"name": "r²SCAN perturbation theory for χ⁽²⁾, the Raman tensors, the Born charges and the vibrations at Γ, in a clamped cell at 0 K and at low optical frequency", "program": "The DFT code, with our own scripts for combining those by Veithen, Gonze and Ghosez's formula", "known_error": "In our tests on ten bulk crystals with gaps over 1.5 eV in r²SCAN, a main entry was typically 16% from the measured one and 0.6 to 1.3 times it, but three or four times off against films of AlN and GaN, and other entries were rougher."}, "notes": ["r is in Voigt's notation, with x, y and z along a, b and c. Symmetry gives the entries that aren't listed, and all change sign in the inverted crystal.", "Each largest value is over all polarisations of the light and directions of the field. The field's sense, which isn't given, is the one that makes r positive, and its parts' signs follow that.", "A field E changes the refractive index n by −n³rE/2.", "r²SCAN can make the gap of an oxide of Zn far too narrow and the electrons' response too large, as in our tests it made ZnO's d₃₃ three times what Zu et al. (arXiv:2304.14532) measured.", "The remaining notes are on the crystal's structure and ground state.", "The gap in r²SCAN is typically 20 to 30% too narrow, by our tests."], "values": {"largest_r_pm_per_V": 1.52, "largest_n3r_pm_per_V": 7.42, "largest_n3r_over_the_permittivity_along_the_field_pm_per_V": 0.87, "of_the_largest_r": {"light_polarised": "at θ = 46° from z and φ = 0° from x", "field": "at θ = 82° from z and φ = 0° from x", "electrons_part_pm_per_V": 0.52, "ions_part_pm_per_V": 1.01, "clamped_permittivity_along_the_field": 8.5, "vibrations_that_give_most": [{"frequency_cm-1": 118, "part_pm_per_V": 0.82, "kinetic_energy": "54% on Ba and 33% on O"}, {"frequency_cm-1": 182, "part_pm_per_V": -0.28, "kinetic_energy": "60% on O, 22% on Ba and 14% on P"}, {"frequency_cm-1": 171, "part_pm_per_V": 0.28, "kinetic_energy": "88% on O"}]}, "r_pm_per_V": {"r51": -1.51, "r13": -0.63, "r42": 0.55, "r33": 0.23, "r23": 0.12}, "electrons_parts_pm_per_V": {"r51": -0.5, "r13": -0.48, "r42": 0.21, "r33": 0.24, "r23": 0.2}, "ions_parts_pm_per_V": {"r51": -1.01, "r13": -0.15, "r42": 0.34, "r33": -0.01, "r23": -0.08}, "refractive_indices_for_light_polarised": {"along a": 1.712, "along b": 1.697, "along c": 1.677}}, "structure": {"cell": {"a": 10.372, "b": 7.083, "c": 8.222}, "sites": [["Ba", "2a", 0, 0.0286, 0], ["Ba", "4b", 0.2305, 0.4357, 0.2133], ["Zn", "2a", 0, 0.2406, 0.6081], ["B", "2a", 0, 0.5927, 0.4352], ["B", "4b", 0.1224, 0.8989, 0.4503], ["B", "4b", 0.2377, 0.0523, 0.7006], ["P", "2a", 0, 0.5663, 0.9362], ["O", "2a", 0, 0.3895, 0.0456], ["O", "2a", 0, 0.4025, 0.4178], ["O", "2a", 0, 0.5208, 0.7536], ["O", "2a", 0, 0.9708, 0.5102], ["O", "4b", 0.1157, 0.689, 0.4334], ["O", "4b", 0.1231, 0.6812, 0.9762], ["O", "4b", 0.1538, 0.1898, 0.7386], ["O", "4b", 0.1538, 0.9878, 0.2929], ["O", "4b", 0.2276, 0.9303, 0.5688]], "relaxed_in": "r²SCAN", "starting_structure": "a calculated one from the Materials Project"}, "ground_state": {"method": "r²SCAN", "program": "dft", "energy_above_hull_meV_per_atom": 0, "magnetic_order": "none"}, "notes_on_the_results": {"notes": ["The electrons' response keeps r²SCAN's own gap, which is about 5.6 eV on its k-mesh, though a mesh can miss the band edges. The cell is clamped, as above its acoustic resonances, so the part that a piezoelectric strain adds is left out.", "The product n³r is largest for about the same light and field as r.", "The ratio of n³r to the clamped permittivity along the field is largest for about the same light and field as r."]}, "run_times": {"this_property": ["r²SCAN DFPT Raman tensors and χ⁽²⁾ with their ground state (48 atoms, 12 k-points, 18-point k-mesh for the density and further k-points of its own for the field's response): 4.0 min on 16 vCPUs (AMD EPYC).", "r²SCAN DFPT Γ-point phonons, permittivity and Born charges with their ground state (48 atoms, 24 k-points, further k-points of its own for the field's response): 4.1 min on 16 vCPUs (AMD EPYC).", "Together these used 2.2 vCPU-hours."]}}